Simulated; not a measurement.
{"layers_of": "P", "formula": "P", "series": "Only the coverage changes.", "face": "Rh(211)", "about": "Part of a network of reactions for the thermal atomic layer deposition of Rh on itself. The slab was cut from the crystal at rev-vdW-DF2's lattice (a = 3.811 Å), and is 8.4 Å thick, with its lowest 50% of atoms held. It has (111) terraces three atoms wide, between (100) steps. In rev-vdW-DF2's tests of this slab with Cl, CO and an adatom, a finer k-mesh than the energies' moved an energy of adsorption by up to 0.02 eV (1.3%), a wider cell (where the site was the same) by 0.006 eV (0.4%), and more held layers by 0.03 eV (1.7%), where the percentages are of those energies' mean size. The clean slab has no moment in rev-vdW-DF2, but r²SCAN+rVV10 has a magnetic state that is 2 meV an atom lower, which isn't used.", "method": "Plane-wave PAW DFT in our DFT code. rev-vdW-DF2 made the structures and vibrations, from starts that learned potentials proposed, and r²SCAN+rVV10, optB88-vdW and RPBE are single points on those structures. optB88-vdW is close kin to rev-vdW-DF2, so their agreement shows little. RPBE has no dispersion, so it binds large fragments too weakly, to the slab and to each other. A star marks what is adsorbed. Energies are electronic, with no zero-point energy unless they say so. PET-MAD ran with D3 dispersion. The slab is Rh72, with its lowest 36 atoms held, in a cell of 1.07 nm² by 25 Å, with a dipole correction. Its k-mesh is 2×2 shifted for structures and 3×3 for energies, which are extrapolated from a Gaussian smearing of 0.2 eV. Each energy had a search for lower electronic states. rev-vdW-DF2's also tested for a magnet, and the other methods have spin only where it found one. Each layer is the lowest that was found with every copy whole and touching the slab, and with no atom of the slab over about 1.8 Å from its site. It has to repeat with the cell, so an order that doesn't fit is missed. Copies may not come within bonding distance, of about 1.25 single bonds, except by metal, Si or B atoms, or as bare P. Nothing here tests a layer against breaking up, or against a compound of the film.", "known_errors": ["Against 9 binding energies of H, O and small molecules on Ru, Rh and Ir, derived from measurements, the mean absolute error was 0.33 eV (29% of the mean size) in rev-vdW-DF2, 0.49 (43%) in r²SCAN+rVV10, 0.33 (29%) in optB88-vdW and 0.29 (25%) in RPBE. In rev-vdW-DF2, all of them were too strong. RPBE's error is mostly that of NH₃ and two alkanes, which it binds too weakly or not at all. In rev-vdW-DF2, 7 differences between them of over 0.2 eV (0.61 on average) were 25% off, and 100% had the right sign. So rev-vdW-DF2 missed our pass mark (0.2 eV and 25%, with differences under 50% off and 85% right in sign). Trends between faces are barely tested. No measured case had a halogen, a precursor or a large ligand, or was on Mo or a compound.", "Against the 7 densest layers seen in vacuum on Ru and Rh, the mean absolute error was 0.10 of a layer (17% of the mean size) in rev-vdW-DF2, 0.14 (23%) in r²SCAN+rVV10, 0.10 (17%) in optB88-vdW and 0.08 (14%) in RPBE. Ours end where one more molecule binds by under 30 kT, partly at assumed temperatures, and Cl's and Br's were 56% and 31% too dense in rev-vdW-DF2, though slow sticking may limit the measured ones. Against 2 measured falls of binding with coverage on Ru, the mean absolute error was 0.18 eV (41% of the mean size) in rev-vdW-DF2, 0.15 (34%) in r²SCAN+rVV10, 0.18 (40%) in optB88-vdW and 0.07 (16%) in RPBE. So rev-vdW-DF2 met our pass mark (20% in the layers, and 0.2 eV and 50% in the falls). No measured case was of a large ligand, or on Mo or a compound.", "For 42 random fragments and faces, a search twice as long from another seed differed by 0.010 eV a copy on average over 216 counts (4% of their mean change with coverage), and 0.24 at worst, where no atom of the slab had moved by over 0.8 Å. Where one had, it was 0.037 eV a copy on average over 69 counts (11% of their mean change with coverage), and 0.23 at worst.", "In 54 random cases with no spin in the narrower cells, VASP's r²SCAN+rVV10 gave the changes in a copy's mean energy with coverage within 0.011 eV of this program's on average (2.4% of their mean size), and 0.05 eV at worst."], "search": "At each count the learned potential PET-MAD began 64 to 96 relaxations, of ordered and random arrangements and of changes to the lowest. Another learned potential also ranked the lowest, with short anneals. DFT relaxed up to 4 of each count, and a lower one may exist.", "reaction": "PH3(g) → P* + 1.5 H2(g)", "how_to_read": "A further copy's energy is the mean for those added since the row before. Structures have z from the clean slab's highest atom. Only the last listed copy vibrates, with everything else still, and it needn't be a typical one.", "clean_face_in_rev-vdW-DF2": {"sides_Å": [[10.44, 0.0], [-2.09, 10.23]], "repeats_of_its_smallest_cell": 6, "work_function_eV": 5.15, "highest_atoms_Å": "Rh 5.91 0.85 -2.24; Rh 5.91 9.37 -2.24; Rh 3.82 2.55 -2.24; Rh 8.00 7.67 -2.24; Rh -0.35 5.96 -2.24; Rh 1.74 4.26 -2.24; Rh 0.00 8.52 -1.37; Rh 2.08 6.82 -1.37; Rh 0.00 0.00 -1.37; Rh 4.17 5.11 -1.37; Rh 6.26 3.41 -1.37; Rh 8.35 1.70 -1.37; Rh 2.43 9.36 -0.72; Rh 4.51 7.66 -0.72; Rh 2.43 0.84 -0.72; Rh 6.60 5.95 -0.72; Rh 8.69 4.25 -0.72; Rh 0.34 2.55 -0.72; Rh 4.83 1.66 0.00; Rh 6.92 -0.05 0.00; Rh 2.75 3.36 0.00; Rh 6.92 8.48 0.00; Rh -1.43 6.77 0.00; Rh 0.66 5.07 0.00"}, "layers": [{"copies": 1, "per_nm²": 0.9, "each_further_copy_eV": {"rev-vdW-DF2": -2.93, "r²SCAN+rVV10": -3.16, "optB88-vdW": -2.78, "RPBE": -2.42, "range": "0.74 eV, 26% of their mean size (0.38 eV without RPBE)", "signs": "agree"}, "in_rev-vdW-DF2": {"copies_by_their_bonds": {"P to 5 Rh": 1}, "bonds_to_the_slab_Å": {"P–Rh": "2.31 to 2.65"}, "mean_bader_charge_e": 0.02, "work_function_eV": 5.19, "largest_move_of_a_slab_atom_Å": 0.12, "the_last_copy's_wavenumbers_cm-1": "191 245 290", "structure_Å": "P -1.22 9.16 0.43"}}, {"copies": 4, "per_nm²": 3.7, "each_further_copy_eV": {"rev-vdW-DF2": -2.72, "r²SCAN+rVV10": -2.9, "optB88-vdW": -2.59, "RPBE": -2.23, "range": "0.67 eV, 26% of their mean size (0.31 eV without RPBE)", "signs": "agree"}, "mean_of_all_copies_eV": {"rev-vdW-DF2": -2.77, "r²SCAN+rVV10": -2.97, "optB88-vdW": -2.64, "RPBE": -2.28}, "in_rev-vdW-DF2": {"copies_by_their_bonds": {"P to 5 Rh": 3, "P to 3 Rh": 1}, "bonds_to_the_slab_Å": {"P–Rh": "2.24 to 2.54"}, "to_the_nearest_other_copy_Å": "3.77 to 4.24", "mean_bader_charge_e": 0.05, "work_function_eV": 5.29, "largest_move_of_a_slab_atom_Å": 0.33, "the_last_copy_is_bonded": "P to 5 Rh", "the_last_copy's_wavenumbers_cm-1": "206 243 291", "structure_Å": "P 2.95 5.75 0.43; P 7.16 2.43 0.44; P 5.24 8.55 1.48; P -1.13 9.21 0.44"}}, {"copies": 6, "per_nm²": 5.6, "each_further_copy_eV": {"rev-vdW-DF2": -2.19, "r²SCAN+rVV10": -2.31, "optB88-vdW": -2.13, "RPBE": -1.75, "range": "0.56 eV, 27% of their mean size (0.18 eV without RPBE)", "signs": "agree"}, "mean_of_all_copies_eV": {"rev-vdW-DF2": -2.58, "r²SCAN+rVV10": -2.75, "optB88-vdW": -2.47, "RPBE": -2.1}, "in_rev-vdW-DF2": {"copies_by_their_bonds": {"P to 3 Rh": 3, "P to 5 Rh": 3}, "bonds_to_the_slab_Å": {"P–Rh": "2.24 to 2.44"}, "to_the_nearest_other_copy_Å": "3.70", "mean_bader_charge_e": 0.09, "work_function_eV": 5.29, "largest_move_of_a_slab_atom_Å": 0.34, "the_last_copy_is_bonded": "P to 5 Rh", "the_last_copy's_wavenumbers_cm-1": "248 271 280", "structure_Å": "P 9.41 5.14 1.50; P 3.00 5.80 0.45; P 7.17 2.39 0.45; P 5.24 8.55 1.50; P 3.15 1.73 1.50; P -1.18 9.21 0.45"}}, {"copies": 8, "per_nm²": 7.5, "each_further_copy_eV": {"rev-vdW-DF2": -1.68, "r²SCAN+rVV10": -1.72, "optB88-vdW": -1.54, "RPBE": -1.09, "range": "0.63 eV, 42% of their mean size (0.18 eV without RPBE)", "signs": "agree"}, "mean_of_all_copies_eV": {"rev-vdW-DF2": -2.35, "r²SCAN+rVV10": -2.49, "optB88-vdW": -2.24, "RPBE": -1.85}, "in_rev-vdW-DF2": {"copies_by_their_bonds": {"P to 3 Rh": 4, "P to 5 Rh": 4}, "bonds_to_the_slab_Å": {"P–Rh": "2.22 to 2.48"}, "to_the_nearest_other_copy_Å": "2.89 to 3.64", "mean_bader_charge_e": 0.1, "work_function_eV": 5.27, "largest_move_of_a_slab_atom_Å": 0.54, "the_last_copy_is_bonded": "P to 5 Rh", "the_last_copy's_wavenumbers_cm-1": "258 267 302", "structure_Å": "P 1.37 2.29 1.32; P 1.96 10.32 1.32; P 9.37 5.16 1.53; P 5.27 8.51 1.53; P 2.88 5.96 0.47; P 5.20 4.24 0.46; P 7.35 2.31 0.47; P -1.21 9.17 0.45"}}, {"copies": 10, "per_nm²": 9.4, "each_further_copy_eV": {"rev-vdW-DF2": -0.99, "r²SCAN+rVV10": -0.98, "optB88-vdW": -0.82, "RPBE": -0.45, "range": "0.54 eV, 67% of their mean size (0.17 eV without RPBE)", "signs": "agree"}, "mean_of_all_copies_eV": {"rev-vdW-DF2": -2.08, "r²SCAN+rVV10": -2.19, "optB88-vdW": -1.95, "RPBE": -1.57}, "in_rev-vdW-DF2": {"copies_by_their_bonds": {"P to 5 Rh": 5, "P to 3 Rh": 5}, "bonds_to_the_slab_Å": {"P–Rh": "2.23 to 2.50"}, "to_the_nearest_other_copy_Å": "2.70 to 3.32", "contacts_of_bonding_length_between_copies": {"P–P": 2}, "mean_bader_charge_e": 0.11, "work_function_eV": 5.22, "largest_move_of_a_slab_atom_Å": 0.54, "the_last_copy_is_bonded": "P to 3 Rh", "the_last_copy's_wavenumbers_cm-1": "200 236 340", "structure_Å": "P 2.88 5.98 0.47; P -0.96 9.14 0.46; P 3.41 9.14 1.34; P 9.27 5.18 1.57; P 3.14 1.51 1.59; P 6.04 7.11 1.44; P 9.37 0.74 0.43; P 5.16 4.20 0.46; P 7.24 2.48 0.46; P 0.93 3.25 1.61"}}, {"copies": 12, "per_nm²": 11.2, "each_further_copy_eV": {"rev-vdW-DF2": -0.58, "r²SCAN+rVV10": -0.51, "optB88-vdW": -0.37, "RPBE": -0.06, "range": "0.52 eV, 137% of their mean size (0.21 eV without RPBE)", "signs": "agree"}, "mean_of_all_copies_eV": {"rev-vdW-DF2": -1.83, "r²SCAN+rVV10": -1.91, "optB88-vdW": -1.69, "RPBE": -1.32}, "in_rev-vdW-DF2": {"copies_by_their_bonds": {"P to 5 Rh": 6, "P to 3 Rh": 6}, "bonds_to_the_slab_Å": {"P–Rh": "2.29 to 2.44"}, "to_the_nearest_other_copy_Å": "2.68 to 2.70", "contacts_of_bonding_length_between_copies": {"P–P": 12}, "mean_bader_charge_e": 0.09, "work_function_eV": 5.15, "largest_move_of_a_slab_atom_Å": 0.37, "the_last_copy_is_bonded": "P to 3 Rh", "the_last_copy's_wavenumbers_cm-1": "207 229 326", "structure_Å": "P 9.38 0.84 0.49; P 9.31 5.02 1.60; P 3.12 5.95 0.49; P 3.04 1.61 1.60; P 7.30 2.54 0.49; P 1.03 7.66 0.49; P -1.05 9.36 0.49; P 5.15 -0.10 1.60; P 5.21 4.25 0.49; P 0.97 3.31 1.60; P 7.23 6.71 1.60; P 5.13 8.43 1.60"}}, {"copies": 14, "per_nm²": 13.1, "each_further_copy_eV": {"rev-vdW-DF2": -0.09, "r²SCAN+rVV10": -0.08, "optB88-vdW": -0.02, "RPBE": 0.34, "range": "0.43 eV, 325% of their mean size (0.07 eV without RPBE)", "signs": "differ, but only by RPBE's"}, "mean_of_all_copies_eV": {"rev-vdW-DF2": -1.58, "r²SCAN+rVV10": -1.65, "optB88-vdW": -1.45, "RPBE": -1.08}, "in_rev-vdW-DF2": {"copies_by_their_bonds": {"P to 3 Rh": 6, "P to 5 Rh": 6, "P to 1 Rh": 2}, "bonds_to_the_slab_Å": {"P–Rh": "2.28 to 2.60"}, "to_the_nearest_other_copy_Å": "2.20 to 2.68", "contacts_of_bonding_length_between_copies": {"P–P": 14}, "mean_bader_charge_e": 0.08, "work_function_eV": 5.04, "largest_move_of_a_slab_atom_Å": 0.41, "the_last_copy_is_bonded": "P to 5 Rh", "the_last_copy's_wavenumbers_cm-1": "208 233 271", "structure_Å": "P 0.99 3.35 1.60; P 5.17 8.46 1.60; P 9.35 4.88 1.61; P 3.09 10.00 1.61; P 1.07 7.69 0.50; P 7.34 2.57 0.50; P 7.09 6.73 1.61; P 2.91 1.62 1.61; P -0.28 8.19 2.16; P 5.99 3.07 2.17; P -1.03 9.41 0.50; P 5.23 4.29 0.50; P 9.39 0.85 0.52; P 3.13 5.96 0.52"}}, {"copies": 18, "per_nm²": 16.9, "mean_of_all_copies_eV": {"rev-vdW-DF2": -1.24, "r²SCAN+rVV10": -1.29, "optB88-vdW": -1.13, "RPBE": -0.77}, "in_rev-vdW-DF2": {"copies_by_their_bonds": {"P to 3 Rh": 6, "P to 5 Rh": 6, "P to 1 Rh": 4, "P to 2 Rh": 1, "no bond to the slab": 1}, "bonds_to_the_slab_Å": {"P–Rh": "2.23 to 2.90"}, "to_the_nearest_other_copy_Å": "2.17 to 2.72", "contacts_of_bonding_length_between_copies": {"P–P": 20}, "mean_bader_charge_e": 0.08, "work_function_eV": 4.96, "largest_move_of_a_slab_atom_Å": 1.0, "the_last_copy_is_bonded": "no bond to the slab", "the_last_copy's_wavenumbers_cm-1": "180 254 302", "structure_Å": "P 1.84 4.24 2.38; P 1.64 2.04 1.81; P 4.97 1.66 2.84; P -0.40 3.73 1.72; P 3.08 5.93 0.43; P 3.49 0.51 1.60; P 5.02 4.13 0.39; P 0.92 7.50 0.40; P 5.50 7.31 1.52; P 7.66 5.36 1.40; P -1.05 9.37 0.46; P 8.73 6.73 2.70; P 6.69 0.31 2.98; P 7.26 2.48 0.44; P 3.79 8.73 2.00; P 9.31 0.70 0.38; P 7.12 8.25 2.74; P 5.55 5.14 2.31"}}, {"copies": 22, "per_nm²": 20.6, "mean_of_all_copies_eV": {"rev-vdW-DF2": -0.9, "r²SCAN+rVV10": -0.91, "optB88-vdW": -0.78, "RPBE": -0.43}, "in_rev-vdW-DF2": {"copies_by_their_bonds": {"P to 1 Rh": 10, "P to 3 Rh": 6, "P to 5 Rh": 6}, "bonds_to_the_slab_Å": {"P–Rh": "2.24 to 2.77"}, "to_the_nearest_other_copy_Å": "2.19 to 2.27", "contacts_of_bonding_length_between_copies": {"P–P": 32}, "mean_bader_charge_e": 0.06, "work_function_eV": 4.58, "largest_move_of_a_slab_atom_Å": 1.1, "the_last_copy_is_bonded": "P to 1 Rh", "the_last_copy's_wavenumbers_cm-1": "197 242 322", "structure_Å": "P 9.24 1.83 2.29; P 2.98 6.95 2.29; P 4.70 10.46 2.70; P 0.52 5.35 2.71; P -0.19 8.05 2.11; P 6.08 2.94 2.11; P 1.35 3.38 2.20; P 5.52 8.49 2.20; P 7.43 6.27 1.80; P 3.26 1.15 1.80; P 2.90 5.80 0.39; P 9.16 0.68 0.39; P 9.08 4.71 1.67; P 4.90 -0.41 1.67; P 5.00 6.06 2.30; P 0.82 0.95 2.30; P -1.01 9.54 0.60; P 5.26 4.42 0.60; P 0.98 7.62 0.30; P 7.25 2.50 0.30; P 3.44 3.11 2.85; P 7.62 8.23 2.85"}}], "denser_layers": "With 24 copies DFT's relaxations left no such layer: one of the slab's atoms left its site (2 starts). ", "lower_structures": ["In rev-vdW-DF2, with 22 in the cell, a start in which a copy rose out of contact with the slab ended 3.36 eV a cell lower, so that layer is at best metastable."], "whether_the_methods_agree_on_further_copies": {"margin_eV": 0.05, "on_each_member's_sign": {"agree": 6, "disagree": 1}, "on_each_pair's_order": {"agree": 21, "disagree": 0}}, "doubts": ["Some of these results are doubtful; see the notes after them."], "notes_on_the_results": {"doubts": ["With 18, 22 in the cell, atoms of the slab move by up to 1.1 Å, which the listed structures don't show. So those energies include a lifting of atoms or a rebuilding of the face, which wasn't searched for itself. They can lie several eV a cell above the lowest, so no further copy's energy is listed between such a row and the next."]}, "run_times": ["a search for a fragment's layers with the learned potential PET-MAD (97 atoms): 4,786 s on 16 vCPUs (AMD EPYC).", "anneals by molecular dynamics, and relaxations with a learned potential, and not DFT, 10 runs (73 to 96 atoms): 35 to 101 s each on one shared H100.", "relaxations with a learned potential, and not DFT, 10 runs (73 to 96 atoms): 1 to 3 s each on one shared H100.", "rev-vdW-DF2 relaxation of a slab in our DFT code, 36 runs (72 to 96 atoms): 34 to 860 s each on 16 vCPUs (AMD EPYC, Intel Xeon).", "rev-vdW-DF2 single point on a slab in our DFT code, with a search for lower electronic states, 11 runs (72 to 94 atoms): 25 to 684 s each on 16 vCPUs (AMD EPYC).", "r²SCAN+rVV10 single point on a slab in our DFT code, with a search for lower electronic states, 10 runs (72 to 94 atoms): 122 to 299 s each on 16 vCPUs (AMD EPYC).", "optB88-vdW single point on a slab in our DFT code, with a search for lower electronic states, 10 runs (72 to 94 atoms): 38 to 116 s each on 16 vCPUs (AMD EPYC).", "RPBE single point on a slab in our DFT code, with a search for lower electronic states, 10 runs (72 to 94 atoms): 29 to 71 s each on 16 vCPUs (AMD EPYC, Intel Xeon).", "rev-vdW-DF2 force constants of an adsorbate by finite differences in our DFT code, 9 runs (73 to 94 atoms): 128 to 171 s each on 16 vCPUs (AMD EPYC, Intel Xeon)."]}